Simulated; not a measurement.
{"molecule": "ZrCl2(OMe)2", "what": "How dichlorodimethoxozirconium ionises, takes up an electron and breaks into ions, in the gas", "formula": "C2H6Cl2O2Zr", "ligands": {"OMe": "methoxo"}, "about": "Each species is calculated as one molecule in vacuum, in its lowest form found. Molecules are chosen to fill series, and some have never been made.", "series": ["The ions of MCl2(OMe)2, in the gas", "The ions of ZrCl2X2, in the gas", "The ions of ZrClₙ(OMe)2, in the gas", "The ions of ZrCl₄₋ₙ(OMe)ₙ, in the gas", "The ions of ZrCl2(OMe)ₙ, in the gas", "Ions by the loss of Cl from MCl2(OMe)2, in the gas", "Ions by the loss of Cl from ZrCl2X2, in the gas", "Ions by the loss of Cl from ZrCl₄₋ₙ(OMe)ₙ, in the gas", "Ions by the loss of Cl from ZrCl2(OMe)ₙ, in the gas", "Ions by the loss of OMe from MCl2(OMe)2, in the gas", "Ions by the loss of X from ZrCl2X2, in the gas", "Ions by the loss of OMe from ZrClₙ(OMe)2, in the gas", "Ions by the loss of OMe from ZrCl₄₋ₙ(OMe)ₙ, in the gas"], "method": {"program": "PySCF 2.15.1, with density fitting. Our own code converges most of its orbitals, by direct minimisation, moves the atoms, and does some of its sums in a faster order.", "structures": "Relaxed in ωB97X-D3(BJ) and def2-TZVP (def2-SVP on C and H past 12 atoms), with core potentials beyond Kr, and with diffuse s and p functions for an anion. Differences of its forces gave the harmonic vibrations. Hirshfeld's charges and spins rest on spherical, spin-restricted Hartree–Fock atoms in their ground configurations, with fractional fillings.", "search": "A neutral's shapes, conformers and spins were searched with the learned potential OrbMol-v2, and then with DFT. Each ion was relaxed in its likely spins, first in def2-SVP, from the neutral's structure, from forms that the potential proposed and, with up to 8 atoms, from stretched and bent ones. It's the lowest form that any start reached, even if its bonds changed. Other isomers weren't searched for, and may lie lower.", "energies": "Differences of single points on those structures, with all electrons and scalar relativity (X2C), in x2c-TZVPPall with diffuse s, p and d functions (on H, x2c-TZVPall with a diffuse s). Each electronic state is the lowest found in ωB97X-D3(BJ), and the other methods start from it. Open shells are unrestricted, and so is a singlet where that was found to lower it. The main method is ωB97M-V, whose VV10 term is added after convergence, and B2GP-PLYP is a double hybrid. Each species has the spin that is lowest in ωB97M-V, unless all three other functionals put another lower. PBE0, and r²SCAN more so, tend to spread a hole or an extra electron too widely, which makes such ions too stable. An anion counts only if it holds its electron, in ωB97M-V and at its own structure, since the energy of one that doesn't depends on the basis.", "CCSD(T)": "On BHandHLYP's determinant of the same state, in x2c-QZVPPall with diffuse s to f functions (on H, x2c-TZVPPall with diffuse s and p). The empty orbitals are cut to the natural ones with fillings over about 10⁻⁴, and MP2 adds the rest. The valence is correlated, with the outer core of groups 1 to 12 and the filled d shell of groups 13 and 14. It isn't extrapolated to a complete basis.", "shared_terms": "Every method's value includes the same spin–orbit shift, from two-component X2C with Boettger's screening, in a split-valence basis, with 30% exact and 70% non-collinear Slater exchange, whose spin part is scaled where a transition metal's spin would otherwise change. In tests that scaling itself lowered a state by up to 0.14 eV (2% of an ionisation energy), and which states had it isn't recorded. The shift can also miss much of a degenerate level's lowering, which matters most in small radicals of heavy metals. Adiabatic values and thresholds are for 0 K, with the same unscaled zero-point energies. Vertical ones have none. An affinity is positive where the anion lies below the neutral.", "neutrals_whose_search_was_refined_in_PBE0-D3(BJ)_in_dft": ["ZrCl(OMe)2", "ZrCl2(OMe)", "OCH3"]}, "checks_against_measurements": ["On 24 measured vertical ionisation energies of transition metals' compounds (d⁰ and d¹⁰ halides and oxides, metallocenes and two carbonyls), ωB97M-V is off by a mean of 0.22 eV (2.3%), which passes the limit of 5% that was set beforehand, as do its trends. It had no case like this one, so this counts as unchecked.", "On 23 measured adiabatic ionisation energies of transition metals' compounds (small oxides, carbonyls, Cp compounds and three monofluorides), ωB97M-V is off by a mean of 0.22 eV (2.9%), which passes the limit of 5% that was set beforehand, as do its trends. It had no case like this one, so this counts as unchecked.", "On 36 measured adiabatic electron affinities of transition metals' compounds (mostly oxides and carbonyls, with only two halides), ωB97M-V is off by a mean of 0.20 eV (9.8%), which passes the limit of 12% that was set beforehand, as do its trends. It had no case like this one, so this counts as unchecked.", "On 14 measured vertical detachment energies (two thirds of them of metal halides' closed-shell anions), ωB97M-V is off by a mean of 0.13 eV (2.7%), but that is too few to judge. It gave no value for 1 more. Its mean signed error is -2.0%, and its largest is 0.22 eV. Its differences between related molecules are 17% off, and 5 of the 5 that are clearly not zero have the right sign. The other methods' mean errors are PBE0-D3(BJ) 11.1% on 14, r²SCAN-D4 15.0% on 14, B2GP-PLYP-D3(BJ) 5.4% on 14, CCSD(T) 1.2% on 14.", "On 16 measured thresholds of dissociative ionisation (of halomethanes, three hydrides and three carbonyls), ωB97M-V is off by a mean of 0.25 eV (2.1%), which passes the limit of 3% that was set beforehand, as do its trends. It had no case like this one, so this counts as unchecked.", "Vertical affinities and the other thresholds have no check of their own."], "check_of_the_search": "120 of these molecules, of up to 25 atoms, were drawn at random and calculated again from other starts, with twice the search. Of 63 main-group ones, 59 kept their ionisation energies and adiabatic affinity within 0.05 eV (about 0.5% of an ionisation energy), and in 1 a value changed by over 0.2 eV or only one search found the ion. Of 57 with a transition metal, 54 kept their ionisation energies and adiabatic affinity within 0.05 eV (about 0.5% of an ionisation energy), and in none a value changed by over 0.2 eV or only one search found the ion.", "check_in_a_second_code": "Psi4 1.11 repeated ωB97M-V's single points for 56 small molecules drawn at random, from its own first guess and with no search for the electronic state. Of 99 adiabatic ionisation energies and affinities, 88 agree within 0.02 eV (about 0.2% of an ionisation energy, or 1% of an affinity), and 9 differ by over 0.1 eV. In 8 of those Psi4's total energies are the higher, as they would be if it stopped in a higher state. The median difference is 0.3 meV. ", "ionisation": {"vertical_ionisation_energy": {"eV": {"ωB97M-V": 10.78, "PBE0-D3(BJ)": 10.23, "r²SCAN-D4": 9.83, "B2GP-PLYP-D3(BJ)": 10.72, "CCSD(T)": 10.88}, "agreement": "They agree on its sign, and span 1.05 eV (10% of ωB97M-V's).", "of_which_eV": {"spin–orbit": 0.0}}, "adiabatic_ionisation_energy": {"eV": {"ωB97M-V": 9.99, "PBE0-D3(BJ)": 9.81, "r²SCAN-D4": 9.68, "B2GP-PLYP-D3(BJ)": 10.08, "CCSD(T)": 10.16}, "agreement": "They agree on its sign, and span 0.48 eV (5% of ωB97M-V's).", "of_which_eV": {"zero-point": -0.09, "spin–orbit": 0.0}}, "the_ion's_relaxation_from_the_neutral's_structure_in_ωB97M-V_eV": -0.71, "the_orbital_that_is_emptied_in_ωB97M-V": {"percent_on": {"O 2p": 68, "H 1s": 13, "Cl 3p": 10, "C 2p": 7}, "rms_radius_Å": 2.3, "without_that_electron_it_is_a": "doublet"}}, "attachment": {"adiabatic_electron_affinity": {"eV": {"ωB97M-V": 0.48, "PBE0-D3(BJ)": 0.44, "r²SCAN-D4": 0.49, "B2GP-PLYP-D3(BJ)": 0.35, "CCSD(T)": 0.41}, "agreement": "They agree on its sign, and span 0.14 eV (29% of ωB97M-V's).", "of_which_eV": {"zero-point": 0.05, "spin–orbit": 0.0}}, "anion's_vertical_detachment_energy": {"eV": {"ωB97M-V": 1.72, "PBE0-D3(BJ)": 1.69, "r²SCAN-D4": 1.65, "B2GP-PLYP-D3(BJ)": 1.6, "CCSD(T)": 1.67}, "agreement": "They agree on its sign, and span 0.12 eV (7% of ωB97M-V's).", "of_which_eV": {"spin–orbit": 0.0}}, "the_extra_electron's_orbital_in_the_relaxed_anion_in_ωB97M-V": {"percent_on": {"Zr 4d": 66, "Zr 5s": 22, "O 2p": 4, "beyond the free atoms' filled and partly filled shells": 4}, "rms_radius_Å": 1.8, "without_that_electron_it_is_a": "singlet"}, "notes": ["At the neutral's structure, ZrCl2(OMe)2⁻ isn't bound in these calculations, so no vertical affinity is given.", "With its dipole of 4.2 D in ωB97M-V, the neutral may hold an electron very weakly at its own structure, farther out than these bases reach."]}, "breaking": {"a_threshold_is": "The least energy that an electron has to bring, for two parts at rest in their lowest forms. An ion can appear later than that, since no barrier or rate of breaking is calculated, and attachment happens only at the molecule's resonances, which aren't calculated either. A negative threshold means that the step gives out energy. To break a bond into neutrals or an ion pair, an electron usually has to excite the molecule first, which can take several eV more than the energy given. Only the breaks that are listed were calculated, and another, such as one within a ligand or the loss of H2 or HX, may need less.", "breaks": [{"parts": [{"species": "ZrCl(OMe)2", "name": "chlorodimethoxozirconium", "spins": {"ZrCl(OMe)2": "doublet", "ZrCl(OMe)2⁺": "singlet", "ZrCl(OMe)2⁻": "singlet"}, "in_ωB97M-V_eV": {"adiabatic ionisation energy": 6.49, "adiabatic electron affinity": 0.56}}, {"species": "Cl", "name": "chlorine atom", "spins": {"Cl": "doublet", "Cl⁺": "triplet", "Cl⁻": "singlet"}, "in_ωB97M-V_eV": {"adiabatic ionisation energy": 12.99, "adiabatic electron affinity": 3.59}}], "thresholds": [{"bond dissociation energy at 0 K": "ZrCl2(OMe)2 → ZrCl(OMe)2 + Cl", "eV": {"ωB97M-V": 5.09, "PBE0-D3(BJ)": 5.05, "r²SCAN-D4": 5.1, "B2GP-PLYP-D3(BJ)": 5.13, "CCSD(T)": 5.09}, "agreement": "They agree on its sign, and span 0.08 eV (2% of ωB97M-V's).", "of_which_eV": {"zero-point": -0.05, "spin–orbit": -0.04}}, {"dissociative ionisation": "e⁻ + ZrCl2(OMe)2 → ZrCl(OMe)2⁺ + Cl + 2 e⁻", "eV": {"ωB97M-V": 11.57, "PBE0-D3(BJ)": 11.51, "r²SCAN-D4": 11.54, "B2GP-PLYP-D3(BJ)": 11.55, "CCSD(T)": 11.58}, "agreement": "They agree on its sign, and span 0.07 eV (1% of ωB97M-V's).", "of_which_eV": {"zero-point": -0.01, "spin–orbit": -0.04}, "dissociation_energy_of_ZrCl2(OMe)2⁺_into_these_in_ωB97M-V_eV": 1.59}, {"dissociative ionisation": "e⁻ + ZrCl2(OMe)2 → ZrCl(OMe)2 + Cl⁺ + 2 e⁻", "eV": {"ωB97M-V": 18.07, "PBE0-D3(BJ)": 18.02, "r²SCAN-D4": 18.13, "B2GP-PLYP-D3(BJ)": 18.01, "CCSD(T)": 17.99}, "agreement": "They agree on its sign, and span 0.14 eV (1% of ωB97M-V's).", "of_which_eV": {"zero-point": -0.05, "spin–orbit": -0.01}, "dissociation_energy_of_ZrCl2(OMe)2⁺_into_these_in_ωB97M-V_eV": 8.09}, {"dissociative attachment": "e⁻ + ZrCl2(OMe)2 → ZrCl(OMe)2⁻ + Cl", "eV": {"ωB97M-V": 4.52, "PBE0-D3(BJ)": 4.58, "r²SCAN-D4": 4.68, "B2GP-PLYP-D3(BJ)": 4.55, "CCSD(T)": 4.41}, "agreement": "They agree on its sign, and span 0.27 eV (6% of ωB97M-V's).", "of_which_eV": {"zero-point": -0.09, "spin–orbit": -0.04}, "dissociation_energy_of_ZrCl2(OMe)2⁻_into_these_in_ωB97M-V_eV": 5.0}, {"dissociative attachment": "e⁻ + ZrCl2(OMe)2 → ZrCl(OMe)2 + Cl⁻", "eV": {"ωB97M-V": 1.5, "PBE0-D3(BJ)": 1.53, "r²SCAN-D4": 1.53, "B2GP-PLYP-D3(BJ)": 1.62, "CCSD(T)": 1.57}, "agreement": "They agree on its sign, and span 0.12 eV (8% of ωB97M-V's).", "of_which_eV": {"zero-point": -0.05, "spin–orbit": 0.0}, "dissociation_energy_of_ZrCl2(OMe)2⁻_into_these_in_ωB97M-V_eV": 1.98}, {"ion pair": "e⁻ + ZrCl2(OMe)2 → ZrCl(OMe)2⁺ + Cl⁻ + e⁻", "eV": {"ωB97M-V": 7.99, "PBE0-D3(BJ)": 7.99, "r²SCAN-D4": 7.97, "B2GP-PLYP-D3(BJ)": 8.04, "CCSD(T)": 8.06}, "agreement": "They agree on its sign, and span 0.09 eV (1% of ωB97M-V's).", "of_which_eV": {"zero-point": -0.01, "spin–orbit": 0.0}}]}, {"parts": [{"species": "ZrCl2(OMe)", "name": "dichloro(methoxo)zirconium", "spins": {"ZrCl2(OMe)": "doublet", "ZrCl2(OMe)⁺": "singlet", "ZrCl2(OMe)⁻": "singlet"}, "in_ωB97M-V_eV": {"adiabatic ionisation energy": 7.17, "adiabatic electron affinity": 0.95}}, {"species": "OCH3", "name": "methoxy radical", "spins": {"OCH3": "doublet", "OCH3⁺": "singlet", "OCH3⁻": "singlet"}, "in_ωB97M-V_eV": {"adiabatic ionisation energy, to OCH3⁺ (rearranged)": 7.17, "adiabatic electron affinity": 1.46}, "notes": ["OCH3⁺ has 1 stretched or broken C–H bond (1.89 Å) and 1 new O–H contact at a bonding distance (0.98 Å).", "In the search's def2-SVP, the lowest form with the neutral's bonds is a triplet 3.5 eV higher, which may not be a minimum."]}], "thresholds": [{"bond dissociation energy at 0 K": "ZrCl2(OMe)2 → ZrCl2(OMe) + OCH3", "eV": {"ωB97M-V": 4.88, "PBE0-D3(BJ)": 4.75, "r²SCAN-D4": 4.74, "B2GP-PLYP-D3(BJ)": 5.03, "CCSD(T)": 5.05}, "agreement": "They agree on its sign, and span 0.31 eV (6% of ωB97M-V's).", "of_which_eV": {"zero-point": -0.15, "spin–orbit": 0.0}}, {"dissociative ionisation": "e⁻ + ZrCl2(OMe)2 → ZrCl2(OMe)⁺ + OCH3 + 2 e⁻", "eV": {"ωB97M-V": 12.04, "PBE0-D3(BJ)": 11.86, "r²SCAN-D4": 11.82, "B2GP-PLYP-D3(BJ)": 12.13, "CCSD(T)": 12.21}, "agreement": "They agree on its sign, and span 0.39 eV (3% of ωB97M-V's).", "of_which_eV": {"zero-point": -0.12, "spin–orbit": 0.0}, "dissociation_energy_of_ZrCl2(OMe)2⁺_into_these_in_ωB97M-V_eV": 2.06}, {"dissociative ionisation": "e⁻ + ZrCl2(OMe)2 → ZrCl2(OMe) + OCH3⁺ (rearranged) + 2 e⁻", "eV": {"ωB97M-V": 12.05, "PBE0-D3(BJ)": 12.12, "r²SCAN-D4": 12.18, "B2GP-PLYP-D3(BJ)": 12.2, "CCSD(T)": 12.19}, "agreement": "They agree on its sign, and span 0.15 eV (1% of ωB97M-V's).", "of_which_eV": {"zero-point": -0.04, "spin–orbit": 0.0}, "dissociation_energy_of_ZrCl2(OMe)2⁺_into_these_in_ωB97M-V_eV": 2.07}, {"dissociative attachment": "e⁻ + ZrCl2(OMe)2 → ZrCl2(OMe)⁻ + OCH3", "eV": {"ωB97M-V": 3.93, "PBE0-D3(BJ)": 3.96, "r²SCAN-D4": 3.95, "B2GP-PLYP-D3(BJ)": 4.12, "CCSD(T)": 4.02}, "agreement": "They agree on its sign, and span 0.19 eV (5% of ωB97M-V's).", "of_which_eV": {"zero-point": -0.18, "spin–orbit": 0.0}, "dissociation_energy_of_ZrCl2(OMe)2⁻_into_these_in_ωB97M-V_eV": 4.41}, {"dissociative attachment": "e⁻ + ZrCl2(OMe)2 → ZrCl2(OMe) + OCH3⁻", "eV": {"ωB97M-V": 3.42, "PBE0-D3(BJ)": 3.38, "r²SCAN-D4": 3.35, "B2GP-PLYP-D3(BJ)": 3.53, "CCSD(T)": 3.5}, "agreement": "They agree on its sign, and span 0.18 eV (5% of ωB97M-V's).", "of_which_eV": {"zero-point": -0.18, "spin–orbit": 0.0}, "dissociation_energy_of_ZrCl2(OMe)2⁻_into_these_in_ωB97M-V_eV": 3.9}, {"ion pair": "e⁻ + ZrCl2(OMe)2 → ZrCl2(OMe)⁺ + OCH3⁻ + e⁻", "eV": {"ωB97M-V": 10.58, "PBE0-D3(BJ)": 10.49, "r²SCAN-D4": 10.43, "B2GP-PLYP-D3(BJ)": 10.63, "CCSD(T)": 10.67}, "agreement": "They agree on its sign, and span 0.24 eV (2% of ωB97M-V's).", "of_which_eV": {"zero-point": -0.15, "spin–orbit": 0.0}}]}], "notes": ["In ωB97M-V the lowest dissociative ionisation here is e⁻ + ZrCl2(OMe)2 → ZrCl(OMe)2⁺ + Cl + 2 e⁻, at 11.57 eV. It's the lowest in the other methods too.", "In ωB97M-V the lowest dissociative attachment here is e⁻ + ZrCl2(OMe)2 → ZrCl(OMe)2 + Cl⁻, at 1.50 eV. It's the lowest in the other methods too."]}, "structures": [{"species": "ZrCl2(OMe)2", "spin": "singlet", "starts_relaxed": {"by the learned potential": 32, "by DFT": 1}, "in_ωB97X-D3(BJ)": {"parts": [{"part": "Zr", "count": 1, "Hirshfeld_charge_e": 0.75}, {"part": "Cl", "count": 2, "distances_Å": {"Zr–Cl": 2.366}, "Hirshfeld_charge_e": -0.23}, {"part": "OMe", "count": 2, "distances_Å": {"Zr–O": 1.89}, "Hirshfeld_charge_e": -0.14}], "angles_degrees": {"Cl–Zr–Cl": [111], "Cl–Zr–O": [109], "O–Zr–O": [110]}, "zero_point_energy_eV": 2.343, "atoms_Å": "Zr 0.000 0.000 0.000; Cl 2.325 -0.417 -0.130; Cl -0.445 2.289 0.396; C -1.347 -1.820 2.388; O -0.725 -1.019 1.417; H -1.875 -1.184 3.117; H -2.074 -2.500 1.915; H -0.591 -2.419 2.920; C -1.458 -0.952 -2.792; O -0.808 -0.505 -1.632; H -2.175 -1.753 -2.545; H -0.719 -1.345 -3.510; H -2.003 -0.118 -3.263"}}, {"species": "ZrCl2(OMe)2⁺", "spin": "doublet", "⟨S²⟩_in_ωB97M-V": 0.75, "starts_relaxed": {"by the learned potential": 28, "by DFT": 3}, "in_ωB97X-D3(BJ)": {"parts": [{"part": "Zr", "count": 1, "Hirshfeld_charge_e": 0.85, "Hirshfeld_spin": 0.01}, {"part": "Cl", "count": 2, "distances_Å": {"Zr–Cl": 2.301}, "Hirshfeld_charge_e": -0.11, "Hirshfeld_spin": 0.01}, {"part": "OMe", "count": 1, "distances_Å": {"Zr–O": 2.185}, "Hirshfeld_charge_e": 0.39, "Hirshfeld_spin": 0.96}, {"part": "OMe", "count": 1, "distances_Å": {"Zr–O": 1.845}, "Hirshfeld_charge_e": -0.01, "Hirshfeld_spin": 0.02}], "angles_degrees": {"Cl–Zr–Cl": [115], "Cl–Zr–O": [102, 108, 112, 114], "O–Zr–O": [104]}, "zero_point_energy_eV": 2.25, "atoms_Å": "Zr 0.000 0.000 0.000; Cl 2.287 0.235 -0.097; Cl -1.138 1.829 0.820; C -1.247 -1.723 2.575; O -0.470 -1.540 1.476; H -1.911 -0.881 2.819; H -1.777 -2.701 2.460; H -0.553 -1.988 3.418; C -1.234 -0.920 -2.878; O -0.747 -0.625 -1.567; H -1.672 -1.928 -2.868; H -0.395 -0.883 -3.587; H -1.998 -0.178 -3.149"}}, {"species": "ZrCl2(OMe)2⁻", "spin": "doublet", "⟨S²⟩_in_ωB97M-V": 0.75, "starts_relaxed": {"by the learned potential": 28, "by DFT": 3}, "in_ωB97X-D3(BJ)": {"parts": [{"part": "Zr", "count": 1, "Hirshfeld_charge_e": 0.44, "Hirshfeld_spin": 0.87}, {"part": "Cl", "count": 1, "distances_Å": {"Zr–Cl": 2.493}, "Hirshfeld_charge_e": -0.38, "Hirshfeld_spin": 0.03}, {"part": "Cl", "count": 1, "distances_Å": {"Zr–Cl": 2.469}, "Hirshfeld_charge_e": -0.38, "Hirshfeld_spin": 0.03}, {"part": "OMe", "count": 2, "distances_Å": {"Zr–O": 1.978}, "Hirshfeld_charge_e": -0.34, "Hirshfeld_spin": 0.04}], "angles_degrees": {"Cl–Zr–Cl": [148], "Cl–Zr–O": [89, 90, 99], "O–Zr–O": [146]}, "zero_point_energy_eV": 2.29, "atoms_Å": "Zr 0.000 0.000 0.000; Cl -0.558 -0.959 -2.232; Cl 0.652 -0.391 2.349; C 2.452 1.122 -1.789; O 1.739 0.611 -0.718; H 3.533 0.896 -1.691; H 2.100 0.692 -2.748; H 2.352 2.226 -1.860; C -3.103 0.879 -0.287; O -1.908 0.451 0.266; H -3.962 0.591 0.352; H -3.132 1.983 -0.399; H -3.263 0.436 -1.291"}}], "run_times": ["search over shapes, conformers and spins, with the learned potential OrbMol-v2 (13 atoms): 27 s on 4 vCPUs (AMD EPYC).", "ωB97X-D3(BJ) relaxations of a neutral species, with its vibrations, and its single points in four functionals and with spin–orbit coupling, and its ions at that structure, its Hartree–Fock orbitals and its dipole in small fields, in PySCF, 3 runs (8 to 13 atoms): 695 to 1,036 s each on 8 vCPUs (AMD EPYC).", "CCSD(T) in a quadruple-zeta basis, in PySCF, 5 runs (13 atoms): 911 to 9,965 s each on 32 vCPUs (AMD EPYC, Intel Xeon).", "search over the ions' shapes, conformers and spins, with the learned potential OrbMol-v2, 4 runs (5 to 13 atoms): 34 to 78 s each on 4 vCPUs (AMD EPYC).", "ωB97X-D3(BJ) relaxations of a cation, with its vibrations, and its single points in four functionals and with spin–orbit coupling, in PySCF, 3 runs (8 to 13 atoms): 742 to 1,143 s each on 8 vCPUs (AMD EPYC).", "ωB97X-D3(BJ) relaxations of an anion, with its vibrations, and its single points in four functionals and with spin–orbit coupling, in PySCF, 3 runs (8 to 13 atoms): 1,075 to 1,204 s each on 8 vCPUs (AMD EPYC).", "CCSD(T) in a quadruple-zeta basis, in PySCF, 12 runs (8 to 12 atoms): 222 to 5,410 s each on 16 vCPUs (AMD EPYC, Intel Xeon).", "ωB97X-D3(BJ) relaxations of a neutral species, with its vibrations, and its single points in four functionals and with spin–orbit coupling, and its ions at that structure, its Hartree–Fock orbitals and its dipole in small fields, in PySCF, 2 runs (1 to 5 atoms): 20 to 64 s each on 4 vCPUs (AMD EPYC).", "CCSD(T) in a quadruple-zeta basis, in PySCF, 6 runs (1 to 5 atoms): 6 to 30 s each on 4 vCPUs (AMD EPYC).", "ωB97X-D3(BJ) relaxations of a cation, with its vibrations, and its single points in four functionals and with spin–orbit coupling, in PySCF, 2 runs (1 to 5 atoms): 14 to 71 s each on 4 vCPUs (AMD EPYC).", "ωB97X-D3(BJ) relaxations of an anion, with its vibrations, and its single points in four functionals and with spin–orbit coupling, in PySCF, 2 runs (1 to 5 atoms): 13 to 70 s each on 4 vCPUs (AMD EPYC)."]}